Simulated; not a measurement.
{"formula": "Hf3WFe8", "space_group": "R3m", "property": "relaxed structure and formation energy", "method": {"name": "r²SCAN", "program": "dft", "known_error": "On magnetic metals in our tests, it missed measured formation enthalpies by 0.08 eV per atom and volumes by 2% on average. Its competing phases and elements may have used any of our builds. Put on one zero, their energies agreed within 0.13 meV per atom in nine of ten, but about one magnetic run in fifty ended in another state."}, "notes": ["A learned potential took the relaxation's first steps, and DFT finished it. No distortion of lower symmetry was looked for, except any that an order of spins or orbitals brings, so the crystal may be unstable against one.", "The values with spin–orbit coupling rest on a further run, with no atom moved and the spins started along c. All the others leave it out.", "The hull is built from a list of measured and predicted phases of these elements, in the same method. Most of those were relaxed by a learned potential and then loosely by DFT, which in a few left the potential's cell as it was.", "In our tests the cohesive energies of 22 transition metals missed by 0.4 eV per atom on average, and a compound carries its elements' errors in proportion.", "The states at the Fermi level are averaged over about 0.1 eV.", "A label such as Hf1 counts that element's sites, in the structure's order.", "The formation energy is relative to hcp Hf, bcc W and ferromagnetic bcc Fe.", "Our list of phases has no other structure of this formula, so none was compared.", "r²SCAN puts the magnetic metals Cr, Fe and Co too low in energy beside many of their compounds, so one that has been made can seem unstable, most of all where that element is among its competing phases. In our tests, the formation energies of CoSb, Co₂P, Zr₂Co, HfCo₂, FeGe, FeSi and Cr₃Si lay about 0.1 to 0.2 eV per atom above measured ones, but those of Pt's alloys with Cr or Fe (CrPt₃, FePt, FePt₃ and Fe₃Pt) lay about as far below.", "r²SCAN can give a metal moments that are too large, or that the real one lacks, and can choose the wrong order."], "values": {"formation_energy_eV_per_atom": -0.122, "energy_above_hull_meV_per_atom": 72, "cohesive_energy_eV_per_atom": 5.49, "band_gap_eV": 0.0, "states_at_fermi_level_per_eV_per_atom": 0.57, "unenhanced_sommerfeld_coefficient_mJ_per_K2_per_mol_of_atoms": 1.34, "density_g_per_cm3": 11.49, "volume_Å3_per_atom": 14.04, "magnetic_order": "ferrimagnetic", "kind_of_order_is_decided_in_this_method": true, "net_moment_μB_per_formula_unit": 16.31, "formation_energy_with_spin_orbit_eV_per_atom": -0.124, "band_gap_with_spin_orbit_eV": 0.0, "states_at_fermi_level_with_spin_orbit_per_eV_per_atom": 0.6, "dimensions_of_bonding": 3, "is_polar": true, "nearest_neighbours_Å": {"Fe–Fe": 2.44, "Hf–Fe": 2.83, "W–Fe": 2.84}, "neighbours": {"Hf1": "12 Fe (3 at 2.83, 3 at 2.88 and 6 at 2.90 Å), 3 W at 2.98 Å and 1 Hf at 3.06 Å", "Hf2": "12 Fe (9 at 2.89 and 3 at 2.91 Å) and 4 Hf (3 at 3.04 and 1 at 3.06 Å)", "Hf3": "12 Fe (6 at 2.86, 3 at 2.90 and 3 at 2.96 Å), 1 W at 2.98 Å and 3 Hf at 3.04 Å", "W": "12 Fe (3 at 2.84, 3 at 2.88 and 6 at 2.90 Å) and 4 Hf at 2.98 Å", "Fe1": "6 Fe (3 at 2.44 and 3 at 2.46 Å), 3 W at 2.88 Å and 3 Hf at 2.88 Å [icosahedron]", "Fe2": "6 Fe (3 at 2.47 and 3 at 2.48 Å) and 6 Hf (3 at 2.89 and 3 at 2.90 Å) [icosahedron]", "Fe3": "6 Fe at 2.45 to 2.48 Å, 1 W at 2.84 Å and 5 Hf (2 at 2.89, 2 at 2.90 and 1 at 2.96 Å) [icosahedron]", "Fe4": "6 Fe (1 at 2.44, 2 at 2.45 and 3 at 2.47 Å), 4 Hf (1 at 2.83, 2 at 2.86 and 1 at 2.91 Å) and 2 W at 2.90 Å [icosahedron]"}, "lowest_mixture_of_other_formulas": [{"formula": "HfFe2", "space_group": "Fd-3m", "share_of_atoms": 0.583, "formation_energy_eV_per_atom": -0.256, "structure_is_from": "the Materials Project"}, {"formula": "HfFe5", "space_group": "F-43m", "share_of_atoms": 0.333, "formation_energy_eV_per_atom": -0.133, "structure_is_by_analogy": true}, {"formula": "W", "share_of_atoms": 0.083}], "energy_above_that_mixture_meV_per_atom": 72}, "structure": {"cell": {"a": 4.919, "c": 24.125}, "sites": [["Hf", "3a", 0, 0, 0], ["Hf", "3a", 0, 0, 0.1269], ["Hf", "3a", 0, 0, 0.5052], ["W", "3a", 0, 0, 0.6289], ["Fe", "3a", 0, 0, 0.3143], ["Fe", "3a", 0, 0, 0.8151], ["Fe", "9b", 0.1671, 0.8329, 0.3974], ["Fe", "9b", 0.1671, 0.8329, 0.8988]], "relaxed_in": "r²SCAN", "before_relaxation": {"source": "a calculated one from the Alexandria database", "space_group": "R3m", "cell": {"a": 4.883, "c": 23.935}, "sites": [["Hf", "3a", 0, 0, 0], ["Hf", "3a", 0, 0, 0.127], ["Hf", "3a", 0, 0, 0.5048], ["W", "3a", 0, 0, 0.6285], ["Fe", "3a", 0, 0, 0.3143], ["Fe", "3a", 0, 0, 0.8148], ["Fe", "9b", 0.1671, 0.8329, 0.397], ["Fe", "9b", 0.1668, 0.8332, 0.8993]]}}, "run_times": {"relaxation_and_ground_state": ["The learned potential PET-OMat, first guess at the structure, which DFT may not use (12 atoms): 7 s on 4 vCPUs (AMD EPYC).", "r²SCAN single point, 3 runs (12 atoms, spin-polarised): from 99 s (64 k-points) to 1.7 min (196 k-points, light settings) on 4 vCPUs (Intel Xeon), summing to 5.1 min.", "r²SCAN relaxation, 4 runs (spin-polarised): from 41 s (12 atoms, 256 k-points, 6 steps) to 2.7 min (24 atoms, 128 k-points, 8 steps) on 16 vCPUs (Intel Xeon), summing to 5.9 min.", "r²SCAN single point, 15 runs (12 atoms, light settings): from 22 s (196 k-points) to 1.7 min (196 k-points, spin-polarised) on 4 vCPUs (Intel Xeon), summing to 14 min.", "r²SCAN single point, 14 runs (spin-polarised): from 11 s (24 atoms, 98 k-points, light settings) to 79 s (12 atoms, 196 k-points, light settings) on 16 vCPUs, summing to 9.4 min.", "r²SCAN single point with band energies (12 atoms, 512 k-points, bands at 150 k-points, spin-polarised): 87 s on 16 vCPUs (Intel Xeon).", "r²SCAN single point with density of states (12 atoms, 108 k-points, 864-point k-mesh for the density of states, spin-polarised): 11 s on 16 vCPUs (AMD EPYC).", "r²SCAN+SOC single point with density of states (12 atoms, 108 k-points, 864-point k-mesh for the density of states): 3.0 min on 16 vCPUs (Intel Xeon).", "Together these used 6.6 vCPU-hours."]}}